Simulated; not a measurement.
{"formula": "TlBi2PuO8", "space_group": "C2/m", "property": "Bader charges", "method": {"name": "r²SCAN, with Bader's analysis of the density", "program": "our DFT code", "known_error": "In our tests on over 100 crystals, our DFT code's and VASP's mean charges of an element differed by 0.01 e in the median, and by about 0.3 e at most, in perchlorates, where our DFT code's match a calculation with all the electrons."}, "notes": ["Sites are numbered by element in the order of the structure's list, and are given only where an element's atoms differ by 0.05 e or more.", "A Bader charge is not an oxidation state: in a salt it's usually smaller, and in an alloy it also counts how the atoms share the space.", "Our own script averages the atoms' charges, and gives any maximum of the density on a bond between two like atoms of a non-metal or metalloid to those atoms.", "The values leave out spin–orbit coupling.", "The remaining notes are on the crystal's structure and ground state.", "A partly filled 5f shell has several states in r²SCAN, and a calculation can end in one that is up to 0.1 eV per atom above the lowest, with another gap and another ranking of the magnetic orders.", "r²SCAN puts the filled 5f levels of plutonium too high and the empty ones too low, so the real gap may be much wider than r²SCAN's, as it was by 1.5 to 2 eV in our tests of three dioxides.", "r²SCAN can choose the wrong magnetic order, or give one to a crystal that really has none."], "caution": "The crystal's structure or ground state is in some doubt; see the notes after the results.", "values": {"mean_charges_e": {"Tl": 1.6, "Bi": 2.05, "Pu": 2.77, "O": -1.06}, "charges_of_unlike_sites_e": {"O1": -1.11, "O2": -1.07, "O3": -0.93, "O4": -1.12}, "mean_basin_volumes_Å3": {"Tl": 18.6, "Bi": 18.6, "Pu": 13.3, "O": 15.2}}, "structure": {"cell": {"a": 7.48, "b": 6.984, "c": 7.319, "beta": 92.07}, "sites": [["Tl", "2a", 0, 0, 0], ["Bi", "4i", 0.4784, 0, 0.7492], ["Pu", "2c", 0, 0, 0.5], ["O", "4g", 0, 0.2896, 0], ["O", "4h", 0, 0.2918, 0.5], ["O", "4i", 0.1669, 0, 0.3183], ["O", "4i", 0.194, 0, 0.7265]], "relaxed_in": "r²SCAN", "starting_structure": "a calculated one from the Alexandria database"}, "ground_state": {"method": "r²SCAN", "program": "our DFT code", "energy_above_hull_meV_per_atom": 79, "magnetic_order": "antiferromagnetic"}, "notes_on_the_results": {"notes": ["The remaining notes are on the crystal's structure and ground state.", "The ground state's moments on plutonium are the spins alone, without the orbital moments that spin–orbit coupling brings. The real moments on plutonium, and their order, may be quite different, or they may vanish."]}, "run_times": {"this_property": ["Our DFT code, r²SCAN single point with Bader charges (24 atoms, 96 k-points, spin-polarised): 50 s on 16 vCPUs (Intel Xeon)."]}}